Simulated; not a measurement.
{"material": "amorphous Fe₄₈Co₄₀P₁₂", "nominal_atomic_percent": {"Co": 40.0, "Fe": 48.0, "P": 12.0}, "how_its_cells_were_made": "The learned potential PET-OMat-S 1.0 cooled 4 melts of about 100 atoms (starting temperature 1600 to 1800 K) at 17 to 20 K/ps, with its pressure corrected to DFT's, to 45% of their starting temperature, and then to 300 K in a few ps. VASP, in r²SCAN at one k-point, with collinear spin from a ferromagnetic start, then relaxed each glass's atoms and volume at 0 K. So fast a quench leaves more disorder than a real glass has, and the composition may really crystallise or unmix.", "cell": "Number 3 of 4. One cell's values scatter about the glass's.", "atoms_in_the_cell": {"Co": 40, "Fe": 48, "P": 12}, "structure": {"method": "A learned potential's quench, relaxed in r²SCAN by VASP.", "cubic_cell_side_angstrom": 10.495, "positions_angstrom": {"Co": [[8.26, 6.14, 7.25], [10.08, 6.3, 0.08], [4.69, 8.13, 1.55], [3.26, 2.72, 7.29], [1.62, 4.61, 7.21], [0.79, 4.16, 4.7], [1.26, 0.03, 4.88], [4.28, 3.3, 2.86], [9.57, 3.79, 0.15], [3.46, 9.47, 6.86], [7.74, 3.9, 8.17], [9.5, 4.23, 6.15], [2.59, 8.75, 1.12], [1.84, 8.2, 5.3], [7.53, 0.26, 5.96], [9.31, 7.21, 2.5], [0.38, 3.04, 2.35], [4.08, 7.51, 5.54], [3.99, 5.13, 7.03], [5.87, 7.36, 10.03], [7.5, 8.51, 4.09], [1.35, 6.85, 1.53], [5.32, 3.06, 8.34], [5.68, 5.42, 1.42], [3.18, 4.13, 9.27], [9.13, 2.11, 6.97], [6.31, 1.15, 9.68], [8.33, 0.47, 0.72], [10.17, 0.43, 2.7], [7.24, 4.74, 5.45], [1.44, 7.97, 9.63], [4.76, 5.27, 4.29], [5.21, 1.01, 6.96], [7.05, 6.07, 3.52], [5.6, 1.25, 4.34], [8.55, 2.49, 2.17], [7.77, 2.54, 4.92], [0.62, 6.49, 3.93], [4.26, 0.13, 0.77], [5.85, 9.53, 8.08]], "Fe": [[9.97, 4.66, 8.48], [8.51, 8.31, 0.03], [2.43, 5.87, 5.29], [5.38, 5.08, 9.54], [8.24, 10.15, 8.54], [3.52, 9.55, 3.85], [2.3, 4.7, 2.87], [0.69, 9.07, 7.22], [8.38, 8.54, 6.48], [1.06, 2.36, 6.32], [6.57, 3.69, 3.13], [9.76, 7.42, 8.53], [8.9, 6.56, 4.94], [3.87, 1.21, 9.15], [1.93, 0.26, 2.04], [6.94, 7.55, 1.73], [4.91, 2.79, 0.32], [0.12, 0.81, 8.26], [3.44, 6.6, 0.03], [6.36, 9.6, 0.21], [5.57, 9.48, 5.51], [1.36, 4.43, 0.43], [3.1, 3.6, 5.11], [3.94, 8.87, 9.57], [5.85, 9.84, 2.78], [6.42, 6.96, 5.77], [0.11, 9.09, 1.06], [9.99, 2.03, 4.42], [3.43, 1.08, 5.43], [4.98, 7.31, 7.79], [1.16, 8.7, 3.13], [9.0, 4.4, 3.72], [8.14, 5.19, 1.55], [7.82, 5.85, 9.75], [8.84, 1.99, 9.42], [5.42, 3.21, 5.71], [1.2, 2.73, 9.04], [9.85, 8.87, 4.64], [0.19, 1.47, 0.54], [1.98, 2.04, 3.65], [2.53, 7.26, 7.57], [6.31, 1.48, 1.71], [2.56, 2.3, 0.85], [1.9, 10.49, 9.89], [3.11, 7.08, 3.16], [0.24, 6.58, 6.45], [7.17, 3.37, 0.2], [7.9, 0.61, 3.58]], "P": [[10.28, 9.51, 9.45], [5.39, 7.67, 3.69], [3.64, 4.52, 0.98], [7.4, 7.92, 8.51], [4.04, 1.13, 2.73], [9.81, 0.18, 6.14], [7.12, 1.71, 7.71], [2.25, 0.72, 7.56], [10.44, 5.2, 2.1], [6.13, 5.11, 7.31], [1.44, 5.82, 9.11], [8.54, 9.28, 2.23]]}}, "density": {"method": "The volume that VASP's r²SCAN gave after the learned potential's quench.", "known_error": "Against 31 measured amorphous metals it was 3% high on average, and its root-mean-square error in a change was 9%.", "g_per_cm3": 7.77}}